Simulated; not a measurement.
{"formula": "Hg3UF6", "space_group": "P-31m", "property": "Bader charges", "method": {"name": "r²SCAN+rVV10, with Bader's analysis of the density", "program": "our DFT code", "known_error": "In our tests on over 100 crystals, our DFT code's and VASP's mean charges of an element differed by 0.01 e in the median, and by about 0.3 e at most, in perchlorates, where our DFT code's match a calculation with all the electrons."}, "notes": ["Sites are numbered by element in the order of the structure's list, and are given only where an element's atoms differ by 0.05 e or more.", "A Bader charge is not an oxidation state: in a salt it's usually smaller, and in an alloy it also counts how the atoms share the space.", "Our own script averages the atoms' charges, and gives any maximum of the density on a bond between two like atoms of a non-metal or metalloid to those atoms.", "Electrons between the atoms, as in an electride, count as an atom's unless the density has a maximum there.", "The values leave out spin–orbit coupling.", "The remaining notes are on the crystal's structure and ground state.", "A partly filled 5f shell has several states in r²SCAN, and a calculation can end in one that is up to 0.1 eV per atom above the lowest, with another gap and another ranking of the magnetic orders. In our tests against measurement, r²SCAN bound uranium's fluorides and chlorides too strongly, by 0.06 to 0.24 eV per atom, and most at its highest valences.", "The ground state's moments on uranium are the spins alone, without the orbital moments that spin–orbit coupling brings. The real moments on uranium, and their order, may be quite different, or they may vanish.", "r²SCAN+rVV10 can give a metal moments that are too large, or that the real one lacks, and can choose the wrong order."], "caution": "The crystal's structure or ground state is in some doubt; see the notes after the results.", "structure": {"cell": {"a": 5.052, "c": 7.679}, "sites": [["Hg", "1a", 0, 0, 0], ["Hg", "2c", "1/3", "2/3", 0], ["U", "1b", 0, 0, 0.5], ["F", "6k", 0.3273, 0, 0.3354]], "relaxed_in": "r²SCAN+rVV10", "starting_structure": "a calculated one, made by putting other elements into a structure from the Materials Project or the Crystallography Open Database and relaxing it with the learned potential PET-OMat"}, "values": {"mean_charges_e": {"Hg": 0.31, "U": 3.12, "F": -0.68}, "charges_of_unlike_sites_e": {"Hg1": 0.27, "Hg2": 0.33}, "mean_basin_volumes_Å3": {"Hg": 22.6, "U": 15.1, "F": 14.5}}, "ground_state": {"method": "r²SCAN+rVV10", "program": "our DFT code", "energy_above_hull_meV_per_atom": 0, "magnetic_order": "ferromagnetic", "kind_of_order_is_decided_in_this_method": false}, "notes_on_the_results": {"notes": ["The remaining notes are on the crystal's structure and ground state.", "The magnetic order is undecided, since the lowest states are too close to rank with confidence.", "r²SCAN puts the filled 5f levels of uranium too high and the empty ones too low, which can close a gap, and then makes its magnetic order unreliable. Such salts are usually insulators, so the real crystal may well have a gap."]}, "run_times": {"this_property": ["Our DFT code, r²SCAN+rVV10 single point with Bader charges (10 atoms, 648 k-points, spin-polarised): 48 s on 16 vCPUs (Intel Xeon)."]}}